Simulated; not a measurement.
{"formula": "HfSnF6", "space_group": "Fm-3m", "property": "Mössbauer parameters", "of": {"nucleus": "119Sn"}, "method": {"name": "r²SCAN", "program": "dft", "known_error": "In our tests its isomer shifts missed 27 measured ones by 0.12 mm/s on average, and its splittings were typically a quarter off, and too large for tin(II)."}, "notes": ["The parameters are for atoms at rest. Velocities are for the γ ray of 23.87 keV.", "The isomer shift is against CaSnO₃ or SnO₂, from the density at the nucleus by a straight line that is fitted to the measured shifts of 27 sites. How well it ranks similar crystals hasn't been tested.", "The values leave out spin–orbit coupling.", "The remaining notes are on the crystal's structure and ground state.", "The gap of a halide in r²SCAN is typically 25 to 35% too narrow, by our tests.", "With spin–orbit coupling a gap in r²SCAN is usually too narrow, so it needn't be nearer the real one than the gap without."], "caution": "The crystal's structure or ground state is in some doubt; see the notes after the results.", "structure": {"cell": {"a": 8.804}, "sites": [["Hf", "4a", 0, 0, 0], ["Sn", "4b", 0.5, 0.5, 0.5], ["F", "24e", 0.2277, 0, 0]], "relaxed_in": "r²SCAN", "starting_structure": "a calculated one, made by putting other elements into a structure from the Materials Project or the Crystallography Open Database and relaxing it with the learned potential PET-OMat"}, "values": {"sites": {"Sn": {"isomer_shift_mm_per_s": 4.72, "quadrupole_splitting_mm_per_s": 0}}}, "ground_state": {"method": "r²SCAN", "program": "dft", "energy_above_hull_meV_per_atom": 75, "magnetic_order": "none"}, "notes_on_the_results": {"notes": ["By Löwdin's projections, Sn's valence shell holds 1.94 s and 0.78 p electrons. These counts move charge from anions to cations, so they compare only between sites with like neighbours, and to about 0.03 electron. In a few test crystals an s electron was worth about +3.6 mm/s of shift, and a p electron −0.4.", "The remaining notes are on the crystal's structure and ground state.", "The crystal lies 75 meV per atom above another structure of this formula, one built by analogy with a form of ZrSnF₆, in space group P2/c."]}, "run_times": {"this_property": ["r²SCAN single point with electric field gradients (8 atoms, 6×6×6 k-mesh): 8 s on 4 vCPUs (AMD EPYC).", "r²SCAN single point (8 atoms, 6×6×6 k-mesh): 6 s on 4 vCPUs (AMD EPYC).", "Together these used 56 vCPU-seconds."]}}